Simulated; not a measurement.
{"formula": "Zr2MnIr", "space_group": "P4/mmm", "property": "electric field gradients and quadrupole couplings", "method": {"name": "r²SCAN", "program": "dft", "known_error": "These runs use the DFT code's usual PAW data, as the ground state did."}, "notes": ["The gradients are for atoms at rest. Vzz is the tensor's principal value of largest size. A coupling is the size of eQVzz/h, for the isotope's tabulated quadrupole moment Q (Stone, IAEA, INDC(NDS)-0833, 2021).", "Spin–orbit coupling is left out, which can move the gradients at and beside Ir. In our tests it moved some heavy elements' by next to nothing, and Bi's in Bi₂Se₃ by over half.", "The gradients are those of the magnetic state, whose order, uneven filling of the orbitals or slight distortion can give a site a gradient or an asymmetry that the structure's symmetry forbids. Where it makes a site's atoms differ, the largest is given. An NQR line leaves out the hyperfine field of that order, which would split it.", "The remaining notes are on the crystal's structure and ground state.", "r²SCAN can give a metal moments that are too large, or that the real one lacks, and can choose the wrong order."], "caution": "Some of these results are doubtful; see the notes after them.", "values": {"sites": {"Zr": {"Vzz_1e21_V_per_m2": -0.83, "asymmetry": 0.0, "isotope": "91Zr", "quadrupole_coupling_size_MHz": 3.55, "highest_NQR_line_MHz": 1.07}, "Mn": {"Vzz_1e21_V_per_m2": 1.35, "asymmetry": 0.0, "isotope": "55Mn", "quadrupole_coupling_size_MHz": 10.8, "highest_NQR_line_MHz": 3.24}, "Ir": {"Vzz_1e21_V_per_m2": -8.06, "asymmetry": 0.0, "Vzz_axis": "along c", "isotope": "191Ir", "quadrupole_coupling_size_MHz": 159, "highest_NQR_line_MHz": 79.5}}}, "structure": {"cell": {"a": 3.197, "c": 7.104}, "sites": [["Zr", "2g", 0, 0, 0.2566], ["Mn", "1c", 0.5, 0.5, 0], ["Ir", "1d", 0.5, 0.5, 0.5]], "relaxed_in": "r²SCAN", "starting_structure": "a guess, made by putting other elements into a known structure and scaling its cell"}, "ground_state": {"method": "r²SCAN", "program": "dft", "energy_above_hull_meV_per_atom": 131, "magnetic_order": "antiferromagnetic"}, "notes_on_the_results": {"notes": ["By Löwdin's projections in the DFT code, Ir's d orbitals hold 8.03 electrons, and dxy + dx²−y² − (dxz + dyz)/2 − dz² is +0.03, with z along the axis of Vzz. These counts move charge from anions to cations, so they compare only between sites with like neighbours, and to about 0.03 electron. A positive imbalance makes Vzz more positive, but uneven p orbitals, which aren't counted, often outweigh it.", "The gradient at Ir is less sure than the known error says.", "At Zr and Mn, a coarser mesh of k-points may change the gradient by up to a quarter, or by 0.04 × 10²¹ V/m² where it is small.", "The remaining notes are on the crystal's structure and ground state.", "Against the structure on which the magnetic orders were first compared, the lowest one's relaxation strains the crystal by up to 5.1%."]}, "run_times": {"this_property": ["r²SCAN single point with electric field gradients (8 atoms, 2,592 k-points, spin-polarised): 82 s on 16 vCPUs (Intel Xeon).", "r²SCAN single point with electric field gradients on a coarser k-mesh as a check (8 atoms, 1,200 k-points, spin-polarised): 3.2 min on 4 vCPUs (Intel Xeon).", "r²SCAN single point (8 atoms, 676 k-points, spin-polarised): 51 s on 4 vCPUs (AMD EPYC).", "Together these used 38 vCPU-minutes."]}}